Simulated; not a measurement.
{"formula": "Mg3Ir", "space_group": "P6_3cm", "property": "electron–phonon coupling and superconductivity", "method": {"name": "Harmonic phonons and their coupling to the electrons by linear response in r²SCAN, without spin–orbit coupling, and then the isotropic Eliashberg equations, with an assumed μ* of 0.13, the conventional value (arXiv:cond-mat/9604124), which we take at the phonons' root mean square energy", "program": "dft", "known_error": "In our tests on 39 superconductors it gave 0.3 to 5.5 times the measured transition temperature, and typically 1.3 times, on 20 its λ was typically 1.5 times the value inferred from experiment, and a few metals that hardly superconduct, or don't, got transitions of up to 12 K."}, "notes": ["The mesh of phonons stands for a supercell 16 Å wide. The electrons' smearing of 0.4 eV, with which the phonons were calculated, can hide a weak charge-density wave. For the sums over the Fermi surface, the phonons and their coupling were interpolated onto a much denser mesh.", "Spin–orbit coupling is left out, which may matter with Ir.", "A transition temperature of zero means that none was found down to 0.1 K."], "structure": {"cell": {"a": 7.856, "c": 8.204}, "sites": [["Mg", "2a", 0, 0, 0], ["Mg", "4b", "1/3", "2/3", 0.1095], ["Mg", "6c", 0.2872, 0, 0.2368], ["Mg", "6c", 0.3714, 0, 0.8961], ["Ir", "6c", 0.3282, 0, 0.567]], "relaxed_in": "r²SCAN", "starting_structure": "a calculated one from the Materials Project"}, "values": {"electron_phonon_coupling_lambda": 0.23, "lambda_by_the_element_that_moves": {"Mg": 0.12, "Ir": 0.11}, "three_lowest_branches_share_of_lambda_percent": 18, "most_strongly_coupled_share_of_the_zone_that_gives_half_of_lambda_percent": 46, "superconducting_temperature_K": 0.0, "superconducting_temperature_at_other_mu_star_K": {"0.10": 0, "0.16": 0}, "superconducting_temperature_anisotropic_K": 0.0, "sommerfeld_coefficient_with_phonon_enhancement_mJ_per_K2_per_mol_of_formula_units": 3.8, "states_of_both_spins_at_fermi_level_per_eV_per_atom": 0.33, "plasma_energy_eV": 4.5, "root_mean_square_fermi_speed_1e6_m_per_s": 0.65, "coupling_weighted_logarithmic_mean_phonon_energy_meV": 13, "coupling_weighted_root_mean_square_phonon_energy_meV": 20, "lambda_times_mean_square_phonon_energy_meV2": 96, "phonon_energy_below_which_half_of_lambda_lies_meV": 11, "highest_phonon_energy_meV": 43}, "ground_state": {"method": "r²SCAN", "program": "dft", "energy_above_hull_meV_per_atom": 0, "magnetic_order": "none"}, "notes_on_the_results": {"notes": ["With an eighth of the points on the mesh for the Fermi surface, λ comes out within 1%. The full mesh's density of states is within 3% of the converged one. The phonons' own mesh wasn't refined."]}, "run_times": {"this_property": ["r²SCAN single point (24 atoms, 3×3×3 k-mesh): 18 s on 4 vCPUs (Intel Xeon).", "r²SCAN single point (24 atoms, 294 k-points): 11 s on 16 vCPUs (AMD EPYC).", "r²SCAN relaxation (24 atoms, 5×5×5 k-mesh, 2 steps): 12 s on 16 vCPUs (Intel Xeon).", "r²SCAN DFPT electron–phonon coupling with its ground state, Boltzmann resistivity and Eliashberg equations (24 atoms, 4×4×4 k-mesh, 2×2×2 q-mesh, 12×12×12 fine k- and q-mesh): 29 min on 60 vCPUs (Intel Xeon).", "Together these used 29 vCPU-hours."]}}